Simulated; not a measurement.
{"formula": "K3Nb3O6(BO3)2", "space_group": "P31m", "property": "electric field gradients and quadrupole couplings", "method": {"name": "r²SCAN", "program": "dft", "known_error": "In our tests on 74 crystals, 83 quadrupole couplings of various elements lay typically 10% from the measured ones, and within 25% four times in five, though small ones can be far off."}, "notes": ["The gradients are for atoms at rest. Vzz is the tensor's principal value of largest size. A coupling is the size of eQVzz/h, for the isotope's tabulated quadrupole moment Q (Stone, IAEA, INDC(NDS)-0833, 2021). A site's number counts its element's sites in the structure's order.", "The remaining notes are on the crystal's structure and ground state.", "The gap in r²SCAN is typically 20 to 30% too narrow, by our tests."], "values": {"sites": {"K": {"Vzz_1e21_V_per_m2": 1.89, "asymmetry": 0.39, "isotope": "39K", "quadrupole_coupling_size_MHz": 2.76, "highest_NQR_line_MHz": 1.42}, "Nb": {"Vzz_1e21_V_per_m2": -2.64, "asymmetry": 0.0, "isotope": "93Nb", "quadrupole_coupling_size_MHz": 20.4, "highest_NQR_line_MHz": 3.4}, "B": {"Vzz_1e21_V_per_m2": 2.42, "asymmetry": 0.0, "Vzz_axis": "along c", "isotope": "11B", "quadrupole_coupling_size_MHz": 2.38, "highest_NQR_line_MHz": 1.19}, "O1": {"Vzz_1e21_V_per_m2": 1.85, "asymmetry": 0.22, "isotope": "17O", "quadrupole_coupling_size_MHz": 1.15, "highest_NQR_line_MHz": 0.341}, "O2": {"Vzz_1e21_V_per_m2": -1.01, "asymmetry": 0.53, "isotope": "17O", "quadrupole_coupling_size_MHz": 0.623, "highest_NQR_line_MHz": 0.178}, "O3": {"Vzz_1e21_V_per_m2": 6.47, "asymmetry": 0.75, "isotope": "17O", "quadrupole_coupling_size_MHz": 4.01, "highest_NQR_line_MHz": 1.1}}}, "structure": {"cell": {"a": 8.802, "c": 3.954}, "sites": [["K", "3c", 0.4039, 0, 0], ["Nb", "3c", 0.7538, 0, 0.4809], ["B", "2b", "1/3", "2/3", 0.5172], ["O", "3c", 0.1796, 0, 0.5126], ["O", "3c", 0.7379, 0, 0.0157], ["O", "6d", 0.1879, 0.6847, 0.5177]], "relaxed_in": "r²SCAN", "starting_structure": "a calculated one from the Materials Project"}, "ground_state": {"method": "r²SCAN", "program": "dft", "energy_above_hull_meV_per_atom": 0, "magnetic_order": "none"}, "notes_on_the_results": {"notes": ["By Löwdin's projections, B's p orbital along the axis of Vzz holds 0.57 electrons, and the two across it 0.64 each on average. These counts move charge from anions to cations, so they compare only between sites with like neighbours, and to about 0.03 electron. In our tests an imbalance of under 0.2 electron followed the gradient poorly."]}, "run_times": {"this_property": ["r²SCAN single point with electric field gradients (20 atoms, 192 k-points): 31 s on 4 vCPUs (AMD EPYC).", "r²SCAN single point (20 atoms, 192 k-points): 38 s on 4 vCPUs (AMD EPYC).", "Together these used 4.6 vCPU-minutes."]}}